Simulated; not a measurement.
{"material": "amorphous Zr₅₈La₂₅Hf₁₇ oxide", "nominal_atomic_percent": {"Hf": 5.91, "La": 8.7, "O": 65.22, "Zr": 20.17}, "how_its_cells_were_made": "The learned potential PET-MAD-S 1.6 cooled 6 melts of about 99 atoms (starting temperature 4000 to 4400 K) at 87 to 270 K/ps, with its pressure corrected to DFT's, to 45% of their starting temperature, and then to 300 K in a few ps. VASP, in r²SCAN+rVV10 without spin, then relaxed each glass's atoms and volume at 0 K. Springs kept the hot anions from pairing. So fast a quench leaves more disorder than a real glass has, and the composition may really crystallise or unmix.", "cell": "Number 5 of 6. One cell's values scatter about the glass's.", "atoms_in_the_cell": {"Hf": 5, "La": 10, "O": 65, "Zr": 20}, "structure": {"method": "A learned potential's quench, last relaxed in r²SCAN+rVV10 by our DFT code.", "cubic_cell_side_angstrom": 11.253, "positions_angstrom": {"Hf": [[2.54, 4.9, 3.03], [2.07, 7.5, 0.66], [9.19, 4.37, 6.04], [6.99, 11.12, 2.05], [5.05, 5.88, 1.66]], "La": [[1.32, 11.24, 11.18], [2.23, 8.7, 7.89], [3.35, 5.21, 9.52], [7.01, 7.57, 4.29], [4.97, 2.14, 3.9], [3.15, 10.04, 3.35], [6.18, 2.88, 0.26], [9.22, 7.63, 7.02], [7.52, 10.67, 9.77], [10.55, 8.06, 10.18]], "O": [[9.35, 8.09, 4.73], [6.62, 7.14, 2.02], [1.75, 5.81, 4.74], [7.8, 3.81, 7.61], [8.52, 8.73, 11.19], [5.19, 0.1, 2.73], [2.66, 3.06, 3.89], [5.3, 5.63, 8.22], [6.14, 10.22, 0.45], [10.99, 3.33, 6.7], [1.22, 6.46, 2.26], [1.17, 3.91, 1.83], [9.26, 5.93, 11.07], [7.06, 1.94, 2.62], [6.37, 5.12, 0.3], [3.51, 8.84, 1.28], [1.96, 1.87, 9.71], [3.0, 7.92, 10.04], [6.57, 0.12, 6.11], [0.13, 9.05, 3.4], [8.04, 3.1, 10.26], [11.13, 1.42, 1.23], [2.36, 8.71, 5.35], [5.72, 7.58, 10.54], [3.8, 6.57, 3.21], [9.24, 9.41, 8.63], [0.72, 6.25, 10.93], [8.1, 0.8, 0.46], [2.69, 6.29, 7.11], [2.31, 0.6, 2.07], [9.95, 6.27, 2.47], [10.65, 1.01, 9.78], [10.55, 3.68, 10.15], [1.16, 0.85, 4.64], [7.8, 6.69, 9.1], [3.98, 0.22, 5.09], [0.72, 8.95, 0.47], [3.44, 10.89, 7.53], [9.47, 3.55, 1.5], [8.24, 4.38, 4.21], [9.96, 5.34, 7.89], [5.57, 9.59, 8.92], [5.82, 2.93, 5.98], [5.3, 5.97, 5.25], [4.41, 8.1, 7.12], [8.71, 0.82, 8.09], [3.37, 5.81, 0.61], [10.82, 2.95, 4.01], [3.25, 2.36, 7.34], [4.37, 3.11, 10.11], [9.62, 0.74, 3.7], [7.77, 5.95, 6.2], [5.01, 8.85, 4.68], [6.93, 8.58, 6.8], [8.72, 2.31, 5.63], [0.28, 7.38, 7.67], [1.43, 4.46, 8.5], [10.52, 5.86, 5.45], [4.65, 4.1, 2.39], [0.61, 9.94, 9.11], [7.91, 9.79, 3.19], [0.62, 1.03, 7.27], [6.0, 1.27, 8.78], [3.62, 11.09, 10.36], [10.2, 10.65, 6.01]], "Zr": [[7.52, 7.07, 0.16], [0.5, 2.71, 8.72], [9.78, 10.01, 4.08], [1.11, 2.01, 2.82], [4.54, 9.33, 10.83], [8.76, 4.78, 9.37], [7.19, 1.71, 7.12], [6.0, 7.62, 8.38], [9.65, 2.08, 11.24], [5.18, 9.98, 6.37], [10.88, 5.18, 1.07], [10.64, 1.52, 5.52], [3.93, 1.43, 9.07], [11.14, 7.06, 3.81], [2.53, 0.93, 6.26], [0.81, 5.57, 6.88], [8.84, 2.78, 3.29], [6.12, 4.82, 6.6], [3.53, 7.1, 5.33], [10.43, 10.94, 8.11]]}}, "density": {"method": "The volume that VASP's r²SCAN+rVV10 gave after the learned potential's quench.", "known_error": "It was 4% from the measured density (root mean square) in 45 oxide glasses and dense films.", "g_per_cm3": 6.0}, "thermal_conductivity": {"method": "Calculated by the harmonic theory of Allen and Feldman, in r²SCAN+rVV10 without spin, by our plane-wave PAW DFT code. That relaxed the cell's atoms again at its volume, to 0.003 eV/Å, and found its force constants by perturbation theory, at 500 eV and Γ. They were interpolated to 4×4×4 wavevectors, with the long-ranged forces of the Born charges. A mode's diffusivity sums its couplings to the others by the heat flux, and we gave that sum's delta function a Gaussian's standard deviation of 1 meV, which is four spacings of the lower half of the modes. The modes have Bose–Einstein statistics, and the structure is frozen at every temperature. Anharmonicity, the long free paths of sound waves, any electrons' heat and a film's interfaces are left out.", "known_error": "It usually reads low, and it failed its check on films. For about 55 bulk oxide glasses at room temperature, it gave a median 0.8 of the measured value, and 0.65 to 1.1 for eight in ten. About a quarter of those were measured as diffusivities, which we multiplied by our own heat capacities. For 19 oxide and nitride films the median was 0.8 too, but that range was 0.5 to 1.6, and it predicted the changes between one laboratory's films no better than assuming none. In–Zn and In–Ga–Zn oxides read 0.45 to 0.75, and no oxide of Hf or Zr could be checked. Other temperatures are nearly unchecked, and the cold values can be much lower still, as Si₃N₄'s was at 100 K.", "at_300_k_w_per_m_k": 0.778, "along_x_y_and_z_at_300_k_w_per_m_k": [0.789, 0.776, 0.77], "by_temperature_w_per_m_k": {"100 K": 0.405, "150 K": 0.553, "200 K": 0.657, "250 K": 0.729, "300 K": 0.778, "400 K": 0.839, "500 K": 0.871, "600 K": 0.891}}, "dielectric_response": {"method": "Perturbation theory in r²SCAN+rVV10 by our DFT code, on a shifted 2×2×2 mesh, with the ions' part from the harmonic modes at Γ. One soft mode can dominate that part in a cell.", "known_error": "These weren't themselves checked against measurements. In 356 oxide cells both constants were a median 2% above those of a method in VASP, whose static constant erred by about 25% against measured oxides. That one was 1.6 to 1.8 times too high for five of nine films with much La or Zr, and only 0.4 to 0.6 of the four highest measured constants, those of Nb₂O₅, SrTa₂O₆, LaLuO₃ and a bismuth borate.", "electronic_dielectric_constant": 4.29, "static_dielectric_constant": 19.9, "mean_born_charges_e": {"Hf": 4.77, "La": 4.24, "O": -2.54, "Zr": 4.95}}, "notes_on_the_results": {"remarks": ["1 of the 6 melts showed Bragg peaks at first, and ended amorphous only when cooled again, faster."]}, "run_times": ["r²SCAN+rVV10 relaxation, perturbation theory with a field and Allen–Feldman sums in our DFT code (100 atoms): 736 s on 16 vCPUs (AMD EPYC)."]}